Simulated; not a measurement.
{"formula": "La3Ag4Sn4", "space_group": "Immm", "property": "Mössbauer parameters", "of": {"nucleus": "119Sn"}, "method": {"name": "r²SCAN", "program": "dft", "known_error": "In our tests its isomer shifts missed 27 measured ones by 0.12 mm/s on average, and its splittings were typically a quarter off, and too large for tin(II)."}, "notes": ["The parameters are for atoms at rest. Velocities are for the γ ray of 23.87 keV. The splitting has the sign of eQVzz, for the excited level's tabulated quadrupole moment Q of −132 mb (Stone, IAEA, INDC(NDS)-0833, 2021). A site's number counts its element's sites in the structure's order.", "The isomer shift is against CaSnO₃ or SnO₂, from the density at the nucleus by a straight line that is fitted to the measured shifts of 27 sites. How well it ranks similar crystals hasn't been tested.", "Spin–orbit coupling is left out, which can move the gradients at and beside Sn. In our tests it moved some heavy elements' by next to nothing, and Bi's in Bi₂Se₃ by over half.", "Where the asymmetry is near 1, the signs and Vzz's axis say little."], "structure": {"cell": {"a": 4.753, "b": 7.442, "c": 15.787}, "sites": [["La", "2a", 0, 0, 0], ["La", "4j", 0.5, 0, 0.3683], ["Ag", "8l", 0, 0.3088, 0.3317], ["Sn", "4h", 0, 0.1919, 0.5], ["Sn", "4i", 0, 0, 0.2164]], "relaxed_in": "r²SCAN", "starting_structure": "a calculated one from the Materials Project"}, "values": {"sites": {"Sn1": {"isomer_shift_mm_per_s": 1.85, "quadrupole_splitting_mm_per_s": -1.02, "Vzz_1e21_V_per_m2": 11.0, "asymmetry": 0.86, "Vzz_axis": "along b (towards a neighbouring Sn)"}, "Sn2": {"isomer_shift_mm_per_s": 1.78, "quadrupole_splitting_mm_per_s": -1.08, "Vzz_1e21_V_per_m2": 11.5, "asymmetry": 0.92, "Vzz_axis": "along b"}}, "mean_isomer_shift_mm_per_s": 1.81}, "ground_state": {"method": "r²SCAN", "program": "dft", "energy_above_hull_meV_per_atom": 0, "magnetic_order": "none"}, "notes_on_the_results": {"notes": ["By Löwdin's projections, Sn1's valence shell holds 1.39 s and 3.14 p electrons, of which the p orbital along the axis of Vzz holds 0.90 electrons, and the two across it 1.12 each on average; Sn2's valence shell holds 1.48 s and 3.35 p electrons, of which the p orbital along the axis of Vzz holds 1.06 electrons, and the two across it 1.15 each on average. These counts move charge from anions to cations, so they compare only between sites with like neighbours, and to about 0.03 electron. In our tests such counts followed large changes of a gradient, but not always those of about 10%. In a few test crystals an s electron was worth about +3.6 mm/s of shift, and a p electron −0.4."]}, "run_times": {"this_property": ["r²SCAN single point with electric field gradients, 2 runs (11 atoms): 13 s (384 k-points) and 22 s (800 k-points) on 16 vCPUs (AMD EPYC).", "r²SCAN single point (11 atoms, 384 k-points): 18 s on 16 vCPUs (AMD EPYC).", "Together these used 14 vCPU-minutes."]}}